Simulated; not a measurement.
{"title": "Solution and diffusion of F in amorphous Ta₅₀N₃₂O₁₈", "host": "amorphous Ta₅₀N₃₂O₁₈", "guest": "F", "method": "Plane-wave PAW DFT in VASP 6.6.1, as means over periodic cells of 100 to 120 atoms that learned potentials quenched. The learned potential PET-MAD-S 1.6 mapped the guest's sites and hops. r²SCAN chose among them, and relaxed the lowest site and the highest saddle. PBEsol and RPBE are single points on those structures, scaled to their own volumes of the host, and may themselves prefer others. The searches, relaxations and vibrations used 400 eV, the k-point (¼, ¼, ¼), Gaussian smearing of 0.15 eV and, for most elements, cheaper PAW files. The final single points used 500 eV, a shifted 2×2×2 mesh and smearing of 0.1 eV, extrapolated to none, with the files N_GW_new, O_GW_new, F_GW_new, Ta_pv. Atoms were moved without spin. r²SCAN's final run was repeated from starting moments for the glass alone, and for another structure if that or a rough test of its own gained over 0.01 eV. The lower counts, and the other methods have no spin. r²SCAN favours moments, so a few μB in a cell needn't mean that the real glass is magnetic. The potential's own forces on the glass alone were subtracted from it, and we added weak springs against the glass's rearrangements, which it puts too low. Sites and tops were ranked by DFT's single points, less the potential's estimate of their further relaxation, and it also chose the steps of DFT's relaxations. The highest saddle was converged on DFT's forces, has a negative curvature along its mode, and was relaxed to both sides. The energies of the other sites and tops are r²SCAN's single points at structures that the potential relaxed, and so are too high, and can lie over the converged saddle. The chain's neighbours and jumps are all the potential's, and its sample of places is spread evenly over the potential's ranking.", "lab_check": "This sort of case hasn't been checked against measurements. For H in metallic glasses, the same calculation mostly gave barriers that were too high, by 30 to 80%, and too low a D.", "known_errors": "Six cells with H, O or F were repeated in r²SCAN in four ways: on a 3×3×3 mesh, at 600 eV with more exact PAW files, relaxed on the final settings, and in a second program (our DFT code). The activation energy of diffusion moved by at most 0.08 eV or 6%, and the solution energy by at most 0.03 eV or 14% for H, and 0.11 eV or 3% for O and F. The search can err by more. A harder map, from another seed, changed neither energy in three cells with H. In six with O or F it left the solution energy alone, and changed the activation energy by −7 to +3%, or once by −13% through a fall of the glass's own. In three with Cl it moved the solution energy by −0.9 to +0.2 eV (up to 70%), and the activation energy by −8 to +39%. Relaxing four more sites in DFT gave a lower total energy in 2 of 12 cells with O or F, by 8 and 24% of the activation energy, perhaps through falls of the glass's own. No other guest had these tests. They came before a further search, with the guest in each host atom's place, which a cell names if it had it. Between the cells of one glass, the activation energy of diffusion has a standard deviation of about 15%. The solution energy's is 0.06 eV for H in alloys and 0.2 eV in nitrides and carbides (of a typical 0.4 eV), 0.2 to 0.3 eV for N, O and F (about 10%), 0.3 to 0.4 eV for B, C and Cl (35 to 50%), and 0.2, 0.45 and 0.7 eV for He, S and Ar (about 20%). Br's is 0.7 eV, as large as its typical value. A smaller difference between two hosts may be chance.", "the_host": {"cells": "3 periodic cells with no surface, chosen from four or five for a low energy and no strong Bragg peak, though so small a cell can be partly ordered or demixed. Learned potentials quenched them from the melt (NEP89, under 1 GPa, at about 100 and 600 K/ps; PET-MAD-S 1.6 at about 300 K/ps), with springs to keep hot anions from pairing. The learned PET-MAD-S 1.6 annealed each briefly and kept whichever of 410 or more local disturbances, swaps of unlike atoms among them, lowered it, and r²SCAN relaxed it to about zero stress, in our DFT code, which also gave its density and modulus. Such a glass can still settle further, and a deposited film can be more porous, less pure or crystalline.", "atoms_in_a_cell": {"N": 36, "O": 20, "Ta": 56}, "density_g_cm3": 13.16, "rough_bulk_modulus_GPa": 230.0}, "definitions": "The guest is one added, neutral atom in a cell of fixed size. No atom is taken out, so a slow reaction with the film could end lower. Its solution energy is that of the lowest site found, over the glass and one atom's share of F₂ gas, in the same method. The activation energy of permeation is that of the highest saddle on the lowest chain of hops found that repeats without end, in whichever direction is easiest, from the same zero, and can be negative. That of diffusion is the difference of the two. Both are for a dilute guest that has found the lowest site, with no pores, surfaces or other guests, and none of the three includes vibrations. A chain restores the glass once in each period, so any easier way that leaves it changed, as by trading places with its atoms, is missed. Sites at which the potential shows that the glass has had a fall of its own aren't used. Where DFT still finds that the glass's moves at the site or the saddle lower it without the guest, that energy counts from the lower glass. The guest's own damage can hide such a fall, and none is taken out of the total energies of the chain and the other places. Vibrations are the guest's own, harmonic, with the host held, and at the saddle the two highest count. All three can be real there, since the unstable mode also moves the host. A zero-point term is to be added to its energy. D can be off by several orders of magnitude, and by most when cold. It's the chain's mean squared jump times the quantum harmonic rate from the lowest site over the highest saddle, with no tunnelling, no other sites filled and no other saddles. Its mean over the cells is geometric. A partial volume comes from the rise in pressure and the host's rough bulk modulus, and so does the estimated change at a relaxed volume, which isn't included in any value. Neighbours are at most 15% farther than the nearest atom, or 28% once each distance is divided by the sum of the two covalent radii. atoms_near gives the x, y and z from the guest, in Å, of the atoms within 3.4 Å. Charges are Bader's.", "means_over_the_cells": {"solution_energy_eV": {"r²SCAN": -4.51, "PBEsol": -4.22, "RPBE": -3.7}, "activation_energy_of_permeation_eV": {"r²SCAN": -1.37, "PBEsol": -1.11, "RPBE": -0.85}, "activation_energy_of_diffusion_eV": {"r²SCAN": 3.14, "PBEsol": 3.11, "RPBE": 2.85}, "zero-point_terms_eV": {"r²SCAN": {"solution_energy": 0.03, "activation_energy_of_permeation": 0.02, "activation_energy_of_diffusion": -0.01}}, "log10_of_D_in_m²_per_s": {"25 °C": {"r²SCAN": -59.8, "PBEsol": -59.2, "RPBE": -54.8, "spread": 5.0}, "100 °C": {"r²SCAN": -49.2, "PBEsol": -48.7, "RPBE": -45.1, "spread": 4.0}, "400 °C": {"r²SCAN": -30.2, "PBEsol": -30.0, "RPBE": -28.0, "spread": 2.2}}, "log10_of_the_ideal_gas's_pressure_in_bar_that_half_fills_the_lowest_site": {"25 °C": {"r²SCAN": -143.1, "PBEsol": -133.2, "RPBE": -115.6, "spread": 27.5}, "100 °C": {"r²SCAN": -112.6, "PBEsol": -104.7, "RPBE": -90.6, "spread": 21.9}, "400 °C": {"r²SCAN": -58.6, "PBEsol": -54.3, "RPBE": -46.5, "spread": 12.2}}}, "methods_agree_on_the_sign_of": {"solution_energy": true, "activation_energy_of_permeation": true}, "methods'_spread_as_a_%_of_the_activation_energy_of_diffusion": 9, "by_cell": {"cell 1": {"search": "On the potential, 220 starts, 100 shakes of the lower sites and 321 rough paths gave sites at 93 places over 1 Å apart, and 36 saddles. No saddles were found to join 12 of the paths that were refined, which count by their highest points. Of its 135 minima, 1 wasn't used, as the glass there had made a move that, on the potential, also lowers it without the guest. In its further search for the lowest site, 1455 starts had the guest in a host atom's place, and that atom in a hole beside it.", "solution_energy_eV": {"r²SCAN": -4.47, "PBEsol": -4.3, "RPBE": -3.69}, "activation_energy_of_permeation_eV": {"r²SCAN": -0.74, "PBEsol": -0.53, "RPBE": -0.09}, "activation_energy_of_diffusion_eV": {"r²SCAN": 3.72, "PBEsol": 3.78, "RPBE": 3.6}, "r²SCAN": {"lowest_site": {"neighbours_Å": "Ta 2.05, Ta 2.08", "charge_e": -0.73, "cell's_moment_μB": {"with_the_guest": 0.0, "glass_alone": 0.0}, "wavenumbers_per_cm": "154, 386, 435", "partial_volume_Å³": 4.6, "estimated_change_at_a_relaxed_volume_eV": -0.02, "host's_largest_move_Å": "O 4.86", "without_the_guest": "the glass relaxes to another state, at +0.63 eV on the searches' settings", "atoms_near": "Ta -0.50 -1.47 1.34; Ta 1.51 -0.89 -1.11; O 0.78 2.29 1.17; O -1.73 -2.15 -0.60; N 2.33 1.09 -1.34; N 0.19 -2.14 -2.12; N 0.95 -1.14 2.64; O -1.78 2.40 0.52; O 0.15 2.78 -1.39; N -2.40 -1.28 1.84; O -2.57 1.07 -1.92; O -0.23 0.84 -3.27"}, "highest_saddle": {"neighbours_Å": "O 2.14, Ta 2.20, O 2.33, O 2.34, Ta 2.35, Ta 2.41", "charge_e": -0.77, "cell's_moment_μB": {"with_the_guest": 0.0, "glass_alone": 0.0}, "wavenumbers_per_cm": "80, 242, 524", "partial_volume_Å³": 6.4, "estimated_change_at_a_relaxed_volume_eV": -0.04, "host's_largest_move_Å": "O 1.40", "without_the_guest": "the glass relaxes back", "atoms_near": "O 0.54 0.29 -2.05; Ta 1.91 -0.65 -0.87; O 0.32 0.19 2.30; O -1.75 1.17 1.03; Ta -0.90 -1.15 -1.84; Ta -0.49 1.93 -1.36; O -2.18 -1.42 -0.14; O 0.37 2.66 0.30; N 2.58 1.04 0.09; N 2.30 -1.51 1.04; Ta -0.40 2.16 2.09; Ta 0.86 -2.94 0.46; Ta 2.44 0.42 2.11; Ta -2.82 -0.61 1.71"}, "total_energies_over_the_lowest_site's_on_the_searches'_settings_eV": {"an_even_sample_of_the_places": [["1 O, 2 Ta", 1.05], ["2 O, 2 Ta", 2.15], ["1 N, 1 O, 4 Ta", 2.57], ["2 N, 1 O, 4 Ta", 3.13], ["1 O, 4 Ta", 2.9], ["2 O, 2 Ta", 3.78], ["5 Ta", 3.89], ["5 Ta", 4.14], ["6 Ta", 4.48], ["1 N, 4 Ta", 5.34]], "one_period_of_the_chain": [{"from": "2 Ta", "site_eV": 0.49, "jump_Å": 3.3, "through": "3 O, 3 Ta", "converged_saddle_eV": 3.91}, {"from": "1 O, 3 Ta", "site_eV": 2.22, "jump_Å": 0.4, "through": "1 O, 3 Ta", "top_eV": 2.28}, {"from": "2 O, 3 Ta", "site_eV": 1.47, "jump_Å": 3.7, "through": "1 O, 2 Ta", "rough_path's_top_eV": 3.44}, {"from": "2 O, 3 Ta", "site_eV": 2.22, "jump_Å": 3.3, "through": "1 N, 2 O, 2 Ta", "converged_saddle_eV": 3.85}, {"from": "1 N, 1 O, 3 Ta", "site_eV": 2.82, "jump_Å": 1.5, "through": "1 O, 3 Ta", "top_eV": 3.86}, {"from": "1 O, 3 Ta", "site_eV": 1.75, "jump_Å": 0.1, "through": "2 O, 3 Ta", "top_eV": 2.82}, {"from": "2 O, 3 Ta", "site_eV": 2.63, "jump_Å": 1.8, "saddle": "none on the potential"}, {"from": "2 O, 2 Ta", "site_eV": 3.78, "jump_Å": 0.6, "through": "3 O, 2 Ta", "top_eV": 3.85}, {"from": "2 O, 2 Ta", "site_eV": 3.69, "jump_Å": 0.3, "through": "2 O, 2 Ta", "top_eV": 4.03}, {"from": "1 O, 3 Ta", "site_eV": 1.78, "jump_Å": 0.9, "through": "1 O, 2 Ta", "top_eV": 3.4}, {"from": "1 Ta", "site_eV": 2.82, "jump_Å": 1.6, "through": "2 O, 1 Ta", "top_eV": 2.81}, {"from": "1 Ta", "site_eV": 1.51, "jump_Å": 0.4, "through": "1 Ta", "top_eV": 2.12}, {"from": "1 Ta", "site_eV": 2.1, "jump_Å": 0.7, "through": "1 O, 2 Ta", "top_eV": 2.19}, {"from": "2 O, 2 Ta", "site_eV": 2.15, "jump_Å": 0.9, "through": "1 Ta", "rough_path's_top_eV": 2.72}, {"from": "1 Ta", "site_eV": 2.12, "jump_Å": 0.1, "through": "1 Ta", "top_eV": 2.4}, {"from": "1 Ta", "site_eV": 1.88, "jump_Å": 2.3, "through": "4 O, 2 Ta", "top_eV": 2.51}, {"from": "1 O, 3 Ta", "site_eV": 0.68, "jump_Å": 0.3, "through": "2 Ta", "rough_path's_top_eV": 1.38}, {"from": "2 Ta", "site_eV": 0.75, "jump_Å": 2.0, "through": "1 Ta", "top_eV": 1.76}, {"from": "1 O, 2 Ta", "site_eV": 1.34, "jump_Å": 0.1, "through": "1 O, 2 Ta", "top_eV": 1.6}, {"from": "1 O, 2 Ta", "site_eV": 0.82, "jump_Å": 1.0, "through": "1 Ta", "top_eV": 1.35}, {"from": "2 Ta", "site_eV": 1.14, "jump_Å": 3.6, "through": "1 N, 3 Ta", "top_eV": 4.04}, {"from": "2 N, 1 O, 3 Ta", "site_eV": 1.7, "jump_Å": 0.9, "through": "2 O, 3 Ta", "top_eV": 2.06}, {"from": "2 O, 2 Ta", "site_eV": 2.21, "jump_Å": 2.7, "through": "1 N, 3 O, 5 Ta", "top_eV": 3.35}]}}}, "cell 2": {"search": "On the potential, 220 starts, 100 shakes of the lower sites and 316 rough paths gave sites at 92 places over 1 Å apart, and 38 saddles. No saddles were found to join 7 of the paths that were refined, which count by their highest points. In its further search for the lowest site, 1422 starts had the guest in a host atom's place, and that atom in a hole beside it.", "solution_energy_eV": {"r²SCAN": -4.87, "PBEsol": -4.61, "RPBE": -4.05}, "activation_energy_of_permeation_eV": {"r²SCAN": -1.74, "PBEsol": -1.58, "RPBE": -1.29}, "activation_energy_of_diffusion_eV": {"r²SCAN": 3.13, "PBEsol": 3.03, "RPBE": 2.76}, "r²SCAN": {"lowest_site": {"neighbours_Å": "Ta 2.13, Ta 2.14", "charge_e": -0.77, "cell's_moment_μB": {"with_the_guest": 0.0, "glass_alone": 0.0}, "wavenumbers_per_cm": "215, 292, 432", "partial_volume_Å³": 1.7, "estimated_change_at_a_relaxed_volume_eV": -0.01, "host's_largest_move_Å": "N 0.46", "without_the_guest": "the glass relaxes back", "atoms_near": "Ta 0.25 1.92 0.87; Ta 0.35 -2.06 -0.46; N -0.92 2.13 -0.81; O -1.52 -0.37 2.00; O 2.27 -1.07 -0.34; O 1.35 0.68 2.10; O 0.56 -2.00 1.69; O -1.64 -2.13 0.15; O 0.30 -1.50 -2.21; Ta -2.93 -0.45 0.52; N 2.21 1.59 -1.74; Ta 0.49 2.34 -2.17; O -2.96 0.20 -1.44; Ta 2.66 -1.02 1.78"}, "highest_saddle": {"neighbours_Å": "Ta 2.00, Ta 2.12, Ta 2.19", "charge_e": -0.81, "cell's_moment_μB": {"with_the_guest": 0.0, "glass_alone": 0.0}, "wavenumbers_per_cm": "154, 382, 584", "partial_volume_Å³": 10.4, "estimated_change_at_a_relaxed_volume_eV": -0.09, "host's_largest_move_Å": "Ta 0.65", "without_the_guest": "the glass relaxes to another state, at -0.01 eV on the searches' settings", "atoms_near": "Ta 1.07 1.68 -0.27; Ta 0.43 -1.05 1.79; Ta -0.06 -1.76 -1.30; O -1.20 -1.96 0.42; O -0.10 1.39 -2.00; O -1.16 0.17 2.47; Ta -1.76 2.05 -0.66; O 1.81 -0.98 -1.89; N -2.86 0.68 0.51; Ta -2.89 -1.09 -0.62; Ta -0.41 2.04 2.43; N 3.27 -0.22 0.16; N 1.19 2.88 1.27"}, "total_energies_over_the_lowest_site's_on_the_searches'_settings_eV": {"an_even_sample_of_the_places": [["1 N, 1 O, 4 Ta", 1.81], ["1 N, 1 O, 3 Ta", 1.9], ["2 O, 3 Ta", 1.95], ["3 N, 5 Ta", 2.49], ["1 O, 4 Ta", 3.01], ["1 N, 5 Ta", 2.94], ["1 N, 5 Ta", 3.73], ["4 Ta", 3.66], ["2 N, 2 O, 4 Ta", 3.81], ["2 N, 1 O, 4 Ta", 4.76]], "one_period_of_the_chain": [{"from": "1 O, 4 Ta", "site_eV": 2.2, "jump_Å": 1.4, "through": "2 O, 4 Ta", "converged_saddle_eV": 2.93}, {"from": "1 O, 3 Ta", "site_eV": 2.0, "jump_Å": 0.6, "through": "3 Ta", "top_eV": 3.21}, {"from": "3 Ta", "site_eV": 3.29, "jump_Å": 2.6, "through": "1 O, 3 Ta", "top_eV": 2.99}, {"from": "1 O, 4 Ta", "site_eV": 2.73, "jump_Å": 1.3, "through": "1 N, 1 O, 4 Ta", "converged_saddle_eV": 2.88}, {"from": "1 N, 1 O, 4 Ta", "site_eV": 2.92, "jump_Å": 0.1, "through": "1 N, 1 O, 4 Ta", "top_eV": 2.85}, {"from": "1 N, 1 O, 4 Ta", "site_eV": 2.09, "jump_Å": 2.2, "through": "1 N, 3 Ta", "top_eV": 2.86}, {"from": "1 O, 3 Ta", "site_eV": 1.7, "jump_Å": 0.8, "through": "2 Ta", "top_eV": 1.85}, {"from": "3 Ta", "site_eV": 1.81, "jump_Å": 0.5, "through": "1 O, 2 Ta", "top_eV": 2.75}, {"from": "1 N, 1 O, 2 Ta", "site_eV": 2.29, "jump_Å": 2.2, "through": "1 N, 1 O, 2 Ta", "top_eV": 2.53}, {"from": "2 Ta", "site_eV": 1.44, "jump_Å": 0.9, "through": "1 Ta", "top_eV": 1.59}, {"from": "2 O, 2 Ta", "site_eV": 1.49, "jump_Å": 3.7, "through": "1 Ta", "top_eV": 2.42}, {"from": "1 N, 2 Ta", "site_eV": 0.24, "jump_Å": 3.4, "through": "2 O, 3 Ta", "rough_path's_top_eV": 2.07}, {"from": "2 N, 1 O, 4 Ta", "site_eV": 1.82, "jump_Å": 0.3, "saddle": "none on the potential"}, {"from": "1 N, 2 O, 3 Ta", "site_eV": 1.64, "jump_Å": 0.3, "through": "1 O, 3 Ta", "top_eV": 2.24}, {"from": "2 O, 3 Ta", "site_eV": 1.41, "jump_Å": 2.8, "through": "1 N, 3 Ta", "top_eV": 3.01}, {"from": "1 N, 1 O, 4 Ta", "site_eV": 2.69, "jump_Å": 0.1, "through": "1 N, 4 Ta", "top_eV": 2.75}, {"from": "1 N, 4 Ta", "site_eV": 2.77, "jump_Å": 0.2, "through": "1 O, 4 Ta", "top_eV": 3.35}, {"from": "1 O, 4 Ta", "site_eV": 2.42, "jump_Å": 0.0, "through": "1 O, 4 Ta", "top_eV": 2.34}]}}}, "cell 3": {"search": "On the potential, 220 starts, 100 shakes of the lower sites and 253 rough paths gave sites at 88 places over 1 Å apart, and 29 saddles. No saddles were found to join 3 of the paths that were refined, which count by their highest points. In its further search for the lowest site, 1436 starts had the guest in a host atom's place, and that atom in a hole beside it.", "solution_energy_eV": {"r²SCAN": -4.2, "PBEsol": -3.74, "RPBE": -3.36}, "activation_energy_of_permeation_eV": {"r²SCAN": -1.62, "PBEsol": -1.23, "RPBE": -1.18}, "activation_energy_of_diffusion_eV": {"r²SCAN": 2.58, "PBEsol": 2.51, "RPBE": 2.18}, "r²SCAN": {"lowest_site": {"neighbours_Å": "Ta 2.09, Ta 2.12, Ta 2.23, O 2.40", "charge_e": -0.76, "cell's_moment_μB": {"with_the_guest": 0.0, "glass_alone": 0.0}, "wavenumbers_per_cm": "259, 379, 533", "partial_volume_Å³": 4.2, "estimated_change_at_a_relaxed_volume_eV": -0.02, "host's_largest_move_Å": "O 0.12", "without_the_guest": "the glass relaxes back", "atoms_near": "Ta 0.38 0.92 1.84; Ta -0.89 -1.52 -1.18; Ta -1.79 1.07 -0.80; O 1.14 -1.82 -1.07; O 1.36 -0.96 1.79; N -1.16 1.95 0.99; N -0.58 0.24 -2.46; N -2.46 -0.83 0.09; N 1.54 2.09 0.77; O -1.33 -0.38 2.45; N -0.63 -2.77 0.66; Ta 0.11 3.22 -0.17; Ta 1.48 -2.76 0.79"}, "highest_saddle": {"neighbours_Å": "Ta 1.99, Ta 2.12, N 2.28", "charge_e": -0.79, "cell's_moment_μB": {"with_the_guest": 0.0, "glass_alone": 0.0}, "wavenumbers_per_cm": "171i, 374, 603", "partial_volume_Å³": 13.6, "estimated_change_at_a_relaxed_volume_eV": -0.12, "host's_largest_move_Å": "N 1.44", "without_the_guest": "the glass relaxes back", "atoms_near": "Ta 1.08 -0.27 -1.65; Ta -1.87 -0.06 1.00; N -0.66 1.55 1.54; N -0.80 -1.99 1.04; O 0.46 2.05 -1.16; Ta 1.22 -1.60 1.75; O -0.66 0.09 -2.75; Ta -1.13 2.69 0.02; O -2.76 -0.91 -0.71; Ta 0.32 -2.98 -0.55; O 3.01 -0.07 -1.00; N 0.64 -0.22 3.21; Ta 0.84 1.79 2.70; N 2.06 2.42 1.15; O -2.84 1.78 0.45"}, "total_energies_over_the_lowest_site's_on_the_searches'_settings_eV": {"an_even_sample_of_the_places": [["1 Ta", 0.96], ["1 N, 1 O, 4 Ta", 1.19], ["2 N, 1 O, 4 Ta", 1.75], ["2 N, 4 Ta", 1.96], ["1 N, 4 Ta", 2.22], ["1 N, 1 O, 3 Ta", 2.24], ["1 N, 2 O, 4 Ta", 2.59], ["1 N, 1 O, 4 Ta", 3.4], ["1 O, 4 Ta", 3.58], ["1 N, 4 Ta", 4.25]], "one_period_of_the_chain": [{"from": "1 N, 2 O, 3 Ta", "site_eV": 1.34, "jump_Å": 2.6, "through": "1 N, 3 Ta", "converged_saddle_eV": 2.61}, {"from": "2 Ta", "site_eV": 2.08, "jump_Å": 3.1, "through": "1 N, 1 O, 2 Ta", "top_eV": 2.69}, {"from": "1 O, 3 Ta", "site_eV": 1.7, "jump_Å": 1.1, "through": "1 N, 3 Ta", "top_eV": 1.91}, {"from": "3 N, 1 O, 4 Ta", "site_eV": 1.35, "jump_Å": 2.5, "through": "2 N, 3 Ta", "top_eV": 2.29}, {"from": "2 N, 1 O, 2 Ta", "site_eV": 2.12, "jump_Å": 2.4, "through": "2 N, 1 O, 2 Ta", "top_eV": 2.41}, {"from": "1 N, 2 O, 2 Ta", "site_eV": 1.41, "jump_Å": 0.9, "saddle": "none on the potential"}, {"from": "2 O, 2 Ta", "site_eV": 2.0, "jump_Å": 2.3, "through": "3 O, 1 Ta", "top_eV": 2.39}]}}}}, "doubts": ["Some of these results are doubtful; see the notes after them."], "notes_on_the_results": {"doubts": ["In cell 1, the guest at another site set off a fall of the glass's own, of 0.31 eV in r²SCAN on the searches' settings, so this cell isn't fully settled. Counted from that lower glass, the site was less deep. That glass's own saddles weren't calculated, so the activation energies are unsure by about as much as the fall.", "In cell 1, at the lowest site one of the host's O atoms has moved 4.9 Å, to another place. The search can miss lower sites of that sort, and the way to this one wasn't calculated.", "In cell 2, the guest at another site set off a fall of the glass's own, of 0.77 eV in r²SCAN on the searches' settings, so this cell isn't fully settled. Counted from that lower glass, the site was less deep. That glass's own saddles weren't calculated, so the activation energies are unsure by about as much as the fall."]}, "run_times": ["r²SCAN relaxation of the glass alone, in VASP, 3 runs (112 atoms): 549 to 614 s each on 16 vCPUs (AMD EPYC).", "a map of the guest's sites and hops on the learned potential PET-MAD-S 1.6, 3 runs (113 atoms): 2,187 to 6,052 s each on 32 vCPUs (AMD EPYC).", "r²SCAN single points, relaxations and vibrations at the guest's sites, in VASP, 9 runs (113 atoms): 224 to 2,177 s each on 32 vCPUs (AMD EPYC, Intel Xeon).", "final r²SCAN single point without spin, in VASP, 12 runs (112 to 113 atoms): 651 to 1,324 s each on 32 vCPUs (AMD EPYC, Intel Xeon).", "final r²SCAN single point with spin, in VASP, 3 runs (112 atoms): 1,394 to 2,124 s each on 32 vCPUs (AMD EPYC, Intel Xeon).", "r²SCAN single points with and without spin, in VASP, 9 runs (112 to 113 atoms): 395 to 708 s each on 16 vCPUs (AMD EPYC, Intel Xeon).", "final PBEsol single point without spin, in VASP, 12 runs (112 to 113 atoms): 335 to 510 s each on 32 vCPUs (AMD EPYC, Intel Xeon).", "final RPBE single point without spin, in VASP, 12 runs (112 to 113 atoms): 344 to 560 s each on 32 vCPUs (AMD EPYC, Intel Xeon).", "r²SCAN relaxation of the glass with its guest taken out, in VASP, 31 runs (112 atoms): 282 to 2,675 s each on 16 vCPUs (AMD EPYC, Intel Xeon).", "r²SCAN single points, saddles and vibrations along the guest's chains of hops, in VASP, 3 runs (113 atoms): 2,986 to 18,503 s each on 32 vCPUs (AMD EPYC, Intel Xeon).", "the guest in the host's atoms' places, on the learned potential PET-MAD-S 1.6, 3 runs (113 atoms): 2,192 to 2,993 s each on 32 vCPUs (AMD EPYC, Intel Xeon).", "r²SCAN single points of the guest's gas or crystal, in VASP (2 atoms): 250 s on 16 vCPUs (Intel Xeon).", "PBEsol single points of the guest's gas or crystal, in VASP (2 atoms): 228 s on 16 vCPUs (AMD EPYC).", "RPBE single points of the guest's gas or crystal, in VASP (2 atoms): 241 s on 16 vCPUs (AMD EPYC)."]}